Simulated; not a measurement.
{"formula": "YVRh2Sb2", "space_group": "Pmn2_1", "property": "refractive index and optical absorption", "method": {"name": "r²SCAN by independent particles, moved to HSE06's gap, without excitons, local fields, phonons or spin–orbit coupling", "program": "dft", "known_error": "In our tests on 54 crystals with direct gaps over 1.2 eV, it missed the refractive index measured below the gap by 3% on average, while Abbe numbers were about a quarter too high, and absorption near the edge was often only half the measured."}, "notes": ["If p, d or f levels of Sb form a band edge, spin–orbit coupling mixes them, which can brighten a weak or forbidden transition, though not one that parity forbids, and can shrink the spread between polarisations.", "The onsets share the error of HSE06's gap. In our tests on 13 compounds of Ru, Rh or Os without moments, to which it gave under 2.3 eV, HSE06's gap was always wider than the measured one, by 0.35 eV on average."], "caution": "The crystal's structure or ground state is in some doubt; see the notes after the results.", "structure": {"cell": {"a": 4.444, "b": 8.84, "c": 6.272}, "sites": [["Y", "2a", 0, 0.1236, 0], ["V", "2a", 0, 0.6173, 0.0228], ["Rh", "2a", 0, 0.3943, 0.2793], ["Rh", "2a", 0, 0.8377, 0.2289], ["Sb", "2a", 0, 0.1336, 0.4953], ["Sb", "2a", 0, 0.6213, 0.5372]], "relaxed_in": "r²SCAN", "starting_structure": "a calculated one from the Open Quantum Materials Database"}, "values": {"refractive_index_at_long_wavelengths": 4.23, "electronic_permittivity": 17.9, "refractive_index_at_589_nm": 5.42, "refractive_index_at_589_nm_by_polarisation": {"along a": 5.24, "along b": 5.58, "along c": 5.46}, "birefringence_at_long_wavelengths": 0.045, "birefringence_at_589_nm": 0.342, "abbe_number": null, "onset_of_direct_absorption_at_1_per_μm_eV": 1.51, "onset_above_band_gap_eV": 0.51, "onset_of_direct_absorption_at_10_per_μm_eV": 1.72, "direct_absorption_at_589_nm_per_μm": 41, "efficiency_of_an_ideal_solar_cell_0.5_μm_thick_by_direct_absorption_percent": 19.5}, "ground_state": {"method": "r²SCAN", "program": "dft", "energy_above_hull_meV_per_atom": 0, "magnetic_order": "none"}, "notes_on_the_results": {"notes": ["Every transition is moved up by 0.44 eV, which makes the least direct gap 1.30 eV, as in HSE06. The band gap in HSE06 is 1.00 eV, and without phonons nothing is absorbed between the two.", "The transition across r²SCAN's least direct gap, at Γ, is forbidden or nearly so: its Kane energy 2|p|²/m is under 0.01 eV. The first transition at that point whose mean Kane energy is 1 eV or more lies 1.29 eV higher.", "Some polarisation reaches 1 per μm at 1.41 eV, and at 1.59 eV all of them do, a spread of 0.18 eV. By axis, it is first reached at 1.53 eV along a, 1.59 eV along b and 1.41 eV along c.", "Up to 8 eV, the mean ε₂, smoothed by 0.1 eV, has a peak of 27 at 2.5 eV.", "Light of 589 nm lies above the direct gap, so the index there is the real part of a complex one, which we haven't tested and which can change fast with the wavelength. The mean index doesn't rise from 656 nm to 486, where it is 5.91 and 4.63, so it has no Abbe number.", "Sunlight (AM1.5G) offers 48.0 mA/cm² above the band gap of 1.00 eV, of which a film 500 nm thick on a mirror, with no reflection at its front, absorbs 30.1 by direct transitions. With only the radiative loss of a perfect absorber with that gap, a film's efficiency would be 19.5%. With so indirect a gap a real film also absorbs with a phonon's help, as silicon does, and could be far more efficient.", "The remaining notes are on the crystal's structure and ground state.", "In r²SCAN, a gap as narrow as this crystal's is often half the real one, or less."]}, "run_times": {"this_property": ["HSE06 single point with band energies (12 atoms, 90 k-points, bands at 10 k-points): 49 s on 16 vCPUs (AMD EPYC).", "r²SCAN single point with independent-particle optics (12 atoms, 120 k-points, 30-point k-mesh for the optics, 176 bands, k·p interpolation between the k-points): 1.9 min on 4 vCPUs (AMD EPYC).", "r²SCAN single point with independent-particle optics (12 atoms, 120 k-points, 1 k-point for the optics, 58 empty bands): 59 s on 4 vCPUs (AMD EPYC).", "Together these used 24 vCPU-minutes."]}}